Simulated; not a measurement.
{"formula": "Ba2PdGa7", "space_group": "P-4m2", "property": "optical response and colour of a metal", "method": {"name": "r²SCAN", "program": "dft", "known_error": "In our tests on 21 metals, its reflectance near 633 nm missed the measured one by 4 percentage points in the median, but by 19 to 28 in copper, TiN and AuAl₂, and in an earlier test by 38 in VN."}, "notes": ["The spectrum is that of independent particles, without local fields or spin–orbit coupling. The free electrons' damping isn't calculated, but taken as 0.1 eV. The transitions between bands are smeared by 0.1 eV, and their lifetimes, which would smooth peaks and dips, are left out.", "A reflectance is a flat surface's at normal incidence, and the colour is that of its mirror reflection in daylight. They and ε are means over polarisations. The film is free-standing and has that mean ε, and the sunlight is AM1.5G. The sphere is far smaller than the wavelength, and a value for a range is a mean over photon energy.", "The lowest plasmon is taken as the first energy at which ε₁ rises through zero with an ε₂ under 2, or under 5 if that zero is sharp. The strongest peak of energy loss can lie far higher. Over 8 eV ε₁ often grazes zero, so the plasmon can be many eV wide, and another zero could have counted. Its energy hasn't been tested against measurement."], "values": {"unscreened_plasma_energy_of_free_electrons_eV": 4.07, "least_unscreened_plasma_energy_over_polarisations_eV": 3.18, "polarisation_of_plasmon_and_onset": "across c", "lowest_plasmon_eV": 11.96, "interband_onset_eV": null, "reflectance_percent": {"450 nm": 58, "550 nm": 60, "633 nm": 60, "650 nm": 60}, "permittivity_at_633_nm": {"ε1": -3.9, "ε2": 27}, "interband_ε2": {"0.5 eV": 56, "0.75 eV": 48, "1 eV": 29, "1.25 eV": 23, "1.5 eV": 21, "2 eV": 26, "3 eV": 14, "5 eV": 7.1}, "plasmonic_quality_−ε1/ε2_at_633_nm": 0.15, "colour_CIELAB": {"L*": 82, "a*": 0, "b*": 2, "C*": 2}, "sunlight_absorbed_by_an_opaque_piece_percent": 39, "daylight_through_a_10_nm_film_percent": 20, "width_of_hyperbolic_range_eV": 0.0, "absorption_of_a_small_sphere_in_water_um2_per_um3": {"400 to 700 nm": 14, "700 to 1350 nm": 5.5}, "mean_interband_ε2_from_800_to_2500_nm": 34}, "structure": {"cell": {"a": 4.538, "c": 10.712}, "sites": [["Ba", "2g", 0, 0.5, 0.2484], ["Pd", "1a", 0, 0, 0], ["Ga", "1b", 0.5, 0.5, 0], ["Ga", "1c", 0.5, 0.5, 0.5], ["Ga", "1d", 0, 0, 0.5], ["Ga", "2g", 0, 0.5, 0.6315], ["Ga", "2g", 0, 0.5, 0.882]], "relaxed_in": "r²SCAN", "starting_structure": "a calculated one from the Alexandria database"}, "ground_state": {"method": "r²SCAN", "program": "dft", "energy_above_hull_meV_per_atom": 22, "magnetic_order": "none"}, "notes_on_the_results": {"notes": ["The free electrons' plasma energy is 4.07 eV (4.4 across c and 3.2 along c). The plasmon is given for light polarised across c, where the crystal conducts best. That polarisation's ε₁ first rises through zero at 1.36 eV, but with an ε₂ of 20 that is too damped to count as a plasmon. The lowest zero that is sharp, or has little loss, is the plasmon at 11.96 eV.", "Up to 8 eV, the mean ε₂ of the transitions between bands has a local peak of 29 at 1.8 eV. For light polarised across c, the ε₂ of the transitions between bands is already over 1 at 0.3 eV, the lowest energy that is looked at, so no onset is given. A clear window, in which it stays under 1 just above the plasmon, is looked for only where the plasmon lies under 5 eV.", "At 633 nm, by axis, ε is −6.1 + 30i across c and 0.66 + 20i along c. Depending on the polarisation, it reflects 64% across c and 53% along c, a contrast of 10 points by the unrounded values.", "Between 0.5 and 5 eV, a small sphere of it in water absorbs with its most prominent peak at 1.44 eV, where its cross-section for each volume is 7.2 μm² per μm³ and ε is −3.6 + 18i for the polarisation that absorbs most. By 5 eV that cross-section has risen further, to 77. The sphere's plasmon needs ε₁ near −3.5 and a small ε₂.", "From 1.77 eV to 2.04 eV, ε₁ is negative for one polarisation and positive for another, and that is the widest of several such stretches. But to count as hyperbolic it has to be larger in size than ε₂ in both, and no such range is 0.05 eV wide. Within that stretch it comes nearest at 1.92 eV, where ε is −5.0 + 31i across c and 0.70 + 20i along c."]}, "run_times": {"this_property": ["r²SCAN single point with independent-particle optics (10 atoms, 256 k-points, 128-point k-mesh for the optics, 144 bands, k·p interpolation between the k-points): 1.8 min on 4 vCPUs (AMD EPYC)."]}}